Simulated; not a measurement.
{"formula": "CoPdGa2", "space_group": "P4/mmm", "property": "magnetic ground state among collinear orders", "method": {"name": "r²SCAN", "program": "dft", "known_error": "On metals of V to Ni other than oxides and halides in our tests, it told rightly whether a magnet has a net moment or is an antiferromagnet in 82 of 96, made strong magnets' net moments 14% too large on average, and gave moments to 13 of 22 that have no magnetic order. Its competing phases and elements may have used any of our builds. Put on one zero, their energies agreed within 0.13 meV per atom in nine of ten, but about one magnetic run in fifty ended in another state."}, "notes": ["The moments are spins alone, and a site's is that within a sphere whose radius is about 0.4 of its atom's shortest bond.", "The polarisation is averaged over about 0.1 eV.", "Moments that are too large can reverse the polarisation's sign, as they do in iron.", "r²SCAN puts the magnetic metals Cr, Fe and Co too low in energy beside many of their compounds, so one that has been made can seem unstable, most of all where that element is among its competing phases.", "In our tests r²SCAN made most magnetic metals' net moments too large, a few by over half. A weak moment can be several times too large, and even a large one may not be real."], "caution": "Some of these results are doubtful; see the notes after them.", "structure": {"cell": {"a": 2.962, "c": 5.977}, "sites": [["Co", "1a", 0, 0, 0], ["Pd", "1b", 0, 0, 0.5], ["Ga", "2h", 0.5, 0.5, 0.2258]], "relaxed_in": "r²SCAN", "starting_structure": "a calculated one from the Alexandria database"}, "values": {"magnetic_order": "ferromagnetic", "kind_of_order_is_decided_in_this_method": true, "net_moment_μB_per_formula_unit": 1.0, "magnetisation_T": 0.22, "site_moments_μB": {"Co": 1.06, "Pd": 0.05}, "spin_polarisation_at_fermi_level_percent": 7, "list_of_orders": [{"order": "parallel spins", "energy_meV_per_magnetic_atom": 0}, {"order": "spins opposed in none of the Co–Co pairs at 2.96 Å and half at 5.98 Å", "energy_meV_per_magnetic_atom": 16.8}, {"order": "spins opposed in none of the Co–Co pairs at 2.96 Å and all at 5.98 Å", "energy_meV_per_magnetic_atom": 26}, {"order": "spins opposed in 1/4 of the Co–Co pairs at 2.96 Å and none at 5.98 Å", "energy_meV_per_magnetic_atom": 38}, {"order": "spins opposed in all of the Co–Co pairs at 2.96 Å and none at 5.98 Å", "energy_meV_per_magnetic_atom": 165}]}, "ground_state": {"method": "r²SCAN", "program": "dft", "energy_above_hull_meV_per_atom": 47}, "notes_on_the_results": {"notes": ["By their coarse meshes of k-points, the list's energies can be several meV off.", "This is the lowest state found from 14 collinear starts. The list's distances and energies, per Co, are from rougher runs with fewer k-points, on the structure relaxed from parallel spins. With the two compared states relaxed and with the full k-points, the best other state of short period (spins opposed in none of the pairs at 2.96 Å and all at 5.98 Å) lies 25 meV per Co higher. An order that turns over less often, as with two layers up and two down, or unevenly, as with one spin in four, lies closer to parallel spins, at +16.7 meV per Co with the full k-points, but isn't counted as the best other state. The list leaves out further states, from +77 up."]}}